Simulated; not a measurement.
{"formula": "Sc2ZnIn", "space_group": "Fm-3m", "property": "a calculation that gave no result", "of": {"calculation": "the spins' linear response", "settings": {"transition": "Curie", "functional": "r2SCAN"}}, "method": {"name": "the spins' linear response, for the crystal as relaxed in r²SCAN", "program": "dft"}, "caution": "The crystal's structure or ground state is in some doubt; see the notes after the results.", "structure": {"cell": {"a": 6.894}, "sites": [["Sc", "8c", 0.25, 0.25, 0.25], ["Zn", "4a", 0, 0, 0], ["In", "4b", 0.5, 0.5, 0.5]], "relaxed_in": "r²SCAN", "starting_structure": "a calculated one from the Materials Project"}, "ground_state": {"method": "r²SCAN", "program": "dft", "energy_above_hull_meV_per_atom": 23, "magnetic_order": "ferromagnetic", "kind_of_order_is_decided_in_this_method": false}, "notes_on_the_results": {"notes": ["The calculation in r²SCAN gave no ordering temperature. The response couldn't be completed, as happens where a moment dies on the finer mesh or the state is unstable, so there are no values.", "The remaining notes are on the crystal's structure and ground state.", "Another structure of this formula, one from Alexandria in space group P4/mmm, lies 19 meV per atom below the crystal.", "The magnetic order is undecided, since the lowest states are too close to rank with confidence. DFT often gives a metal weak moments that the real one lacks, so this one's may not be real."]}, "run_times": {"this_calculation": ["r²SCAN single point (4 atoms, 6×6×6 k-mesh, spin-polarised, light settings): 7 s on 4 vCPUs (Intel Xeon).", "r²SCAN single point with exchange couplings, stopped by an error (4 atoms, 10×10×10 k-mesh, spin-polarised): 12 s on 16 vCPUs (Intel Xeon).", "Together these used 3.7 vCPU-minutes."]}}